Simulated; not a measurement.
{"formula": "InS", "space_group": "Pnnm", "property": "phonon-limited carrier mobility", "of": {"carriers": "holes"}, "method": {"name": "Iterated Boltzmann equation with all phonons and electron–phonon matrix elements in PBEsol at the structure given, dipoles and quadrupoles included, on bands that our own script fitted to HSE06's, without spin–orbit coupling", "program": "ABINIT 10.8.3, and our DFT code for HSE06's bands", "known_error": "It leaves out defects, dopants and two-phonon scattering, and in our tests on ten mobilities it gave 0.7 to 3.2 times the measured value, and typically 1.7 times."}, "notes": ["The conductivity mass is the harmonic mean over three axes.", "Values without an axis are means over directions.", "The remaining notes are on the crystal's structure and ground state.", "The gap in r²SCAN is typically 20 to 30% too narrow, by our tests."], "caution": "Some of these results are doubtful; see the notes after them.", "structure": {"cell": {"a": 4.706, "b": 10.657, "c": 3.964}, "sites": [["In", "4g", 0.124, 0.1194, 0], ["S", "4g", 0.0419, 0.6552, 0]], "relaxed_in": "r²SCAN", "starting_structure": "a measured one from the Crystallography Open Database"}, "values": {"drift_mobility_300K_cm2_per_V_s": 72, "drift_mobility_by_axis_300K_cm2_per_V_s": {"a": 97, "b": 46, "c": 72}, "weighted_mobility_300K_cm2_per_V_s": 76, "diffusion_coefficient_300K_cm2_per_s": 1.9, "momentum_relaxation_time_300K_fs": 24, "acoustic_branches_share_of_resistance_to_nearest_5_percent": null, "conductivity_mass_300K_in_electron_masses": 0.58, "conductivity_mass_by_axis_300K_in_electron_masses": {"a": 0.36, "b": 1.2, "c": 0.68}, "density_of_states_mass_of_all_valleys_300K_in_electron_masses": 1.0, "effective_density_of_states_300K_1e19_per_cm3": 2.7, "modelled_seebeck_coefficient_at_1e18_per_cm3_300K_microvolt_per_K": 450, "modelled_highest_power_factor_300K_microwatt_per_cm_K2": 8.7, "electronic_permittivity": 7.7, "static_permittivity": 14.0, "highest_phonon_energy_meV": 40}, "ground_state": {"method": "r²SCAN", "program": "our DFT code", "energy_above_hull_meV_per_atom": 0, "magnetic_order": "none"}, "notes_on_the_results": {"notes": ["The mobility isn't shown to be converged with the carriers' mesh of wavevectors.", "The holes lie in two valleys near k = (0.34, 0, 0) in the cell's reciprocal vectors. The band's next maximum is 0.33 eV further from the gap, in two valleys near k = (0, 0.25, 0) in the cell's reciprocal vectors. The valleys' places and number are PBEsol's.", "The acoustic phonons (the three lowest branches) cause about 5% of the resistance, as found by a run with them alone.", "The permittivities are PBEsol's, with its gap widened by 0.86 eV, as much as HSE06 widens it between PBEsol's edges. 1/ε∞ − 1/ε₀, together with the polar phonons' energy, sets how strongly those of long wavelength scatter. At shorter wavelengths the scattering keeps more of PBEsol's own screening.", "The Seebeck coefficient and the power factor are from a model with these carriers alone, in which the conductivity is a power of the energy, fitted to the Boltzmann equation's solution. The power factor is the highest within the doping that the model covers, at about 3 × 10¹⁹ per cm³. The model leaves out scattering by dopants, screening by their carriers, and phonon drag. In our tests on 19 samples of seven crystals, within the doping that it covers, it gave 0.3 to 1.4 times the measured Seebeck coefficients, and typically 0.8 times. It gave 1.2 to 6 times four measured power factors. With a third as many wavevectors the power factor is 8% higher.", "With PBEsol's own bands (conductivity mass 0.61 mₑ) and electronic permittivity (9.2), the mobility would be about the same. With a third as many wavevectors for the carriers, the mobility is 31% higher, so the value isn't converged. That is for the mean. The coarser mesh gives 130 along a, 59 along b and 92 along c, so the mobility isn't converged in any direction. That coarser mesh, or one like it, gave the acoustic phonons' share and the values on PBEsol's own bands, which may be far off, so the share isn't among the values.", "The remaining notes are on the crystal's structure and ground state.", "Its volume ends 7% larger than in the measured structure from which it began, which is beyond the usual error."]}, "run_times": {"this_property": ["ABINIT, PBEsol search for band valleys with its ground state (8 atoms): 3.1 min on 32 vCPUs (Intel Xeon).", "ABINIT, PBEsol DFPT electron–phonon coupling with its ground state and iterative Boltzmann mobilities (8 atoms, 32-point q-mesh, k-meshes up to 44×10×40 near the band edge): 37 min on 60 vCPUs (AMD EPYC)."]}}